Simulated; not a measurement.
{"formula": "LiZr4S8", "space_group": "F-43m", "property": "Bader charges", "method": {"name": "r²SCAN, with Bader's analysis of the density", "program": "our DFT code", "known_error": "In our tests on over 100 crystals, our DFT code's and VASP's mean charges of an element differed by 0.01 e in the median, and by about 0.3 e at most, in perchlorates, where our DFT code's match a calculation with all the electrons."}, "notes": ["Sites are numbered by element in the order of the structure's list, and are given only where an element's atoms differ by 0.05 e or more.", "A Bader charge is not an oxidation state: in a salt it's usually smaller, and in an alloy it also counts how the atoms share the space.", "Our own script averages the atoms' charges, and gives any maximum of the density on a bond between two like atoms of a non-metal or metalloid to those atoms.", "Electrons between the atoms, as in an electride, count as an atom's unless the density has a maximum there."], "structure": {"cell": {"a": 10.55}, "sites": [["Li", "4a", 0, 0, 0], ["Zr", "16e", 0.3776, 0.3776, 0.3776], ["S", "16e", 0.1315, 0.1315, 0.1315], ["S", "16e", 0.62, 0.62, 0.62]], "relaxed_in": "r²SCAN", "starting_structure": "a calculated one from the Alexandria database"}, "values": {"mean_charges_e": {"Li": 0.89, "Zr": 2.15, "S": -1.19}, "charges_of_unlike_sites_e": {"S1": -1.25, "S2": -1.13}, "mean_basin_volumes_Å3": {"Li": 3.6, "Zr": 12.6, "S": 29.9}}, "ground_state": {"method": "r²SCAN", "program": "our DFT code", "energy_above_hull_meV_per_atom": 0, "magnetic_order": "none"}, "notes_on_the_results": {"notes": ["The remaining notes are on the crystal's structure and ground state.", "The ground state's Fermi level lies about 0.7 eV above a gap of about 1.1 eV, with 1 electron between them for every 13 atoms."]}, "run_times": {"this_property": ["Our DFT code, r²SCAN single point with Bader charges (13 atoms, 7×7×7 k-mesh): 35 s on 4 vCPUs (Intel Xeon)."]}}